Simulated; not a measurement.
{"formula": "MgInGaTe4", "space_group": "I-4", "property": "large polarons", "method": {"name": "r²SCAN+rVV10, by Fröhlich's model and Feynman's solution of it, from the band masses, the Born charges and the vibrations at Γ, with the response to a field in r²SCAN", "program": "dft", "known_error": "In our tests on six simple semiconductors and halides, the electrons' coupling lay within 20% of the value that follows from measurements in five (listed by Devreese, arXiv:cond-mat/0004497) and was half of it in CuCl (whose measured phonon we took from memory), and holes, edges of d or f bands and compounds of Pb, Bi or Po weren't tested."}, "notes": ["Spin–orbit coupling is left out. Where an edge is made of the levels of In or Te, other than s levels, it can change that carrier's mass severalfold, and the other values change with the mass.", "Masses are in electron masses, at the polar phonons' energy from each band edge, and α is the Fröhlich coupling. The model leaves out short-range forces, which can trap a carrier whatever its α.", "Here k is in the reciprocal vectors of the cell that is given.", "The remaining notes are on the crystal's structure and ground state.", "The gap in r²SCAN+rVV10 is typically 20 to 30% too narrow, by our tests.", "With spin–orbit coupling a gap in r²SCAN+rVV10 is usually too narrow, so it needn't be nearer the real one than the gap without."], "values": {"electron_frohlich_coupling": 0.554, "electron_polaron_binding_meV": 13, "electron_polaron_mass_m_e": 0.54, "hole_frohlich_coupling": 0.683, "hole_polaron_binding_meV": 17, "hole_polaron_mass_m_e": 0.75, "mean_longitudinal_polar_phonon_meV": 24}, "structure": {"cell": {"a": 6.189, "c": 12.177}, "sites": [["Mg", "2a", 0, 0, 0], ["In", "2c", 0, 0.5, 0.25], ["Ga", "2b", 0, 0, 0.5], ["Te", "8g", 0.2128, 0.2621, 0.6313]], "relaxed_in": "r²SCAN+rVV10", "starting_structure": "a calculated one, made by putting other elements into a structure from the Materials Project or the Crystallography Open Database and relaxing it with the learned potential PET-OMat"}, "ground_state": {"method": "r²SCAN+rVV10", "program": "dft", "energy_above_hull_meV_per_atom": 0, "magnetic_order": "none"}, "notes_on_the_results": {"notes": ["ε∞ is 7.77 and ε₀ is 10.4, and 1/ε∞ − 1/ε₀, as a mean over directions, is 0.0326. The longitudinal polar modes that screen most lie between 10 and 33 meV. One mean stands for them only roughly.", "Electrons, at the zone-boundary point k = (0, 0, 1): the conductivity mass is 0.49, and α uses ⟨√m⟩² = 0.49. Summed over the polar modes, α is 0.55, and with a mean phonon of 24 meV the length √(ħ/2mω) is 18.0 Å. The polaron is bound by 13.4 meV, and its mass is 0.54. Another valley at Γ, 0.09 eV further from the gap, is left out.", "Holes, at Γ: the conductivity mass is 0.66, and α uses ⟨√m⟩² = 0.76, over 3 bands. Summed over the polar modes, α is 0.68, and with a mean phonon of 24 meV the length √(ħ/2mω) is 14.4 Å. The polaron is bound by 16.7 meV, and its mass is 0.75. By direction and band, the masses run from about 0.13 to 6.0 or more, so one mass stands for them only roughly.", "Each band within 0.12 eV of an edge is calculated out to 0.4 Å⁻¹ from it, and interpolated smoothly between the calculated directions. The conductivity mass is from the carriers' mean squared speed in those bands, by Boltzmann's weights. Their kT is set to two fifths of the phonons' energy, so that a parabolic band's current would be carried at that energy.", "For the coupling and the range of masses, a band is taken as a parabola in each direction, which understates α and the polaron's mass where it flattens further out. Where it doesn't reach the phonons' energy, the parabola is fitted where it comes nearest to that, and is rough. In the coupling, a split-off band counts by its Boltzmann factor at 300 K, or is left out if it's over 0.04 eV away and flat in some direction. A polaron's mass is the conductivity mass times the factor that Feynman's whole solution gives for the ellipsoid that best fits its band."]}, "run_times": {"this_property": ["r²SCAN+rVV10 finite-difference Γ-point phonons with their ground state (7 atoms, 75 k-points): 39 s on 16 vCPUs (AMD EPYC).", "r²SCAN DFPT permittivity and Born charges with their ground state (7 atoms, 75 k-points, 7×7×7 k-mesh for the density and further k-points of its own for the field's response): 74 s on 16 vCPUs (AMD EPYC).", "r²SCAN+rVV10 single point with band energies, 5 runs (7 atoms, 36 k-points): from 12 s (bands at 23 k-points) to 25 s (bands at 49 k-points) on 4 vCPUs (AMD EPYC), summing to 89 s.", "r²SCAN+rVV10 single point with band energies (7 atoms, 36 k-points, bands at 169 k-points): 55 s on 4 vCPUs (Intel Xeon).", "Together these used 40 vCPU-minutes."]}}